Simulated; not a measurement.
{"material": "an amorphous solid of 20.0% Li₂O, 80.0% GeO₂ by moles", "nominal_atomic_percent": {"Ge": 26.67, "Li": 13.33, "O": 60.0}, "how_its_cells_were_made": "The learned potential PET-MAD-S 1.6 cooled 6 melts of about 100 atoms (starting temperature 3500 to 3900 K) at 95 to 110 K/ps, with its pressure corrected to DFT's, to 45% of their starting temperature, and then to 300 K in a few ps. VASP, in r²SCAN+rVV10 without spin, then relaxed each glass's atoms and volume at 0 K. Springs kept the hot anions from pairing. So fast a quench leaves more disorder than a real glass has, and the composition may really crystallise or unmix.", "cell": "Number 5 of 6. One cell's values scatter about the glass's.", "atoms_in_the_cell": {"Ge": 27, "Li": 14, "O": 61}, "structure": {"method": "A learned potential's quench, last relaxed in r²SCAN+rVV10 by our DFT code.", "cubic_cell_side_angstrom": 10.911, "positions_angstrom": {"Ge": [[8.02, 9.31, 0.24], [3.15, 2.85, 8.85], [5.94, 5.68, 8.26], [8.53, 6.99, 4.4], [3.85, 2.64, 3.84], [9.88, 1.73, 6.71], [8.11, 4.03, 10.07], [2.04, 0.7, 5.69], [4.5, 9.88, 6.87], [6.31, 5.99, 0.6], [6.49, 1.62, 2.91], [5.9, 7.75, 3.24], [1.98, 8.96, 0.47], [1.96, 6.47, 1.27], [10.67, 2.38, 1.74], [5.33, 10.12, 1.3], [0.1, 2.91, 9.47], [8.28, 7.57, 7.57], [0.52, 6.55, 4.15], [4.29, 4.48, 6.39], [6.95, 1.04, 9.92], [1.78, 8.5, 6.43], [0.92, 10.8, 3.03], [8.91, 10.91, 2.87], [3.69, 10.8, 9.76], [7.59, 10.62, 7.18], [3.73, 4.06, 0.85]], "Li": [[10.23, 7.07, 9.84], [9.97, 8.04, 1.55], [7.71, 4.33, 5.8], [5.75, 8.3, 9.3], [2.45, 6.01, 7.69], [6.22, 2.86, 7.59], [5.97, 4.85, 3.71], [10.57, 6.27, 6.96], [3.35, 6.77, 4.81], [9.76, 4.06, 4.45], [8.29, 4.32, 2.4], [4.16, 10.47, 4.11], [1.47, 3.92, 5.48], [0.95, 10.86, 8.59]], "O": [[6.95, 4.29, 8.82], [6.74, 7.18, 1.78], [1.5, 7.89, 4.77], [4.09, 3.27, 10.26], [0.95, 9.71, 1.67], [1.05, 1.56, 2.61], [1.63, 5.99, 2.89], [0.53, 2.35, 0.14], [5.21, 0.88, 9.95], [8.43, 9.49, 1.97], [8.13, 9.25, 8.12], [9.25, 6.46, 8.4], [1.54, 3.62, 8.69], [6.54, 7.22, 7.59], [6.33, 0.64, 1.41], [3.7, 10.37, 0.64], [2.07, 9.75, 9.83], [4.2, 5.49, 8.09], [4.13, 2.94, 7.41], [4.48, 9.64, 8.62], [8.2, 10.79, 10.26], [4.92, 6.57, 3.93], [5.12, 9.33, 2.85], [9.8, 4.16, 9.65], [8.02, 5.35, 4.2], [9.39, 1.15, 1.65], [4.79, 3.77, 4.73], [10.4, 1.59, 8.46], [6.77, 3.26, 2.78], [5.04, 5.07, 1.37], [4.87, 1.22, 3.58], [0.58, 1.68, 6.0], [3.33, 3.08, 2.21], [2.34, 5.04, 0.39], [7.64, 2.46, 10.64], [7.83, 5.07, 0.54], [6.21, 9.17, 0.11], [1.18, 7.38, 7.55], [10.1, 3.78, 2.5], [9.99, 7.24, 3.37], [3.76, 0.41, 6.22], [2.21, 10.59, 4.19], [9.02, 0.23, 6.34], [7.3, 8.22, 4.19], [1.38, 10.2, 6.76], [10.31, 10.45, 3.82], [6.06, 4.74, 6.62], [0.79, 7.47, 0.37], [9.1, 3.14, 6.16], [9.12, 7.48, 5.99], [2.53, 2.3, 4.89], [3.61, 8.51, 6.2], [3.16, 7.79, 1.13], [7.63, 0.66, 3.85], [2.67, 1.15, 9.03], [2.81, 5.24, 5.9], [5.86, 6.53, 9.94], [8.98, 8.0, 10.78], [0.08, 5.3, 5.23], [6.15, 10.07, 6.3], [7.11, 1.15, 8.11]]}}, "density": {"method": "The volume that VASP's r²SCAN+rVV10 gave after the learned potential's quench.", "known_error": "It was 4% from the measured density (root mean square) in 45 oxide glasses and dense films.", "g_per_cm3": 3.88}, "thermal_conductivity": {"method": "Calculated by the harmonic theory of Allen and Feldman, in r²SCAN+rVV10 without spin, by our plane-wave PAW DFT code. That relaxed the cell's atoms again at its volume, to 0.003 eV/Å, and found its force constants by perturbation theory, at 500 eV and Γ. They were interpolated to 4×4×4 wavevectors, with the long-ranged forces of the Born charges. A mode's diffusivity sums its couplings to the others by the heat flux, and we gave that sum's delta function a Gaussian's standard deviation of 1.1 meV, which is four spacings of the lower half of the modes. The modes have Bose–Einstein statistics, and the structure is frozen at every temperature. Anharmonicity, the long free paths of sound waves, any electrons' heat and a film's interfaces are left out.", "known_error": "It usually reads low, and it failed its check on films. For about 55 bulk oxide glasses at room temperature, it gave a median 0.8 of the measured value, and 0.65 to 1.1 for eight in ten. About a quarter of those were measured as diffusivities, which we multiplied by our own heat capacities. For 19 oxide and nitride films the median was 0.8 too, but that range was 0.5 to 1.6, and it predicted the changes between one laboratory's films no better than assuming none. In–Zn and In–Ga–Zn oxides read 0.45 to 0.75, and no oxide of Hf or Zr could be checked. Other temperatures are nearly unchecked, and the cold values can be much lower still, as Si₃N₄'s was at 100 K.", "at_300_k_w_per_m_k": 0.733, "along_x_y_and_z_at_300_k_w_per_m_k": [0.746, 0.742, 0.712], "by_temperature_w_per_m_k": {"100 K": 0.406, "150 K": 0.542, "200 K": 0.63, "250 K": 0.691, "300 K": 0.733, "400 K": 0.788, "500 K": 0.82, "600 K": 0.839}}, "dielectric_response": {"method": "Perturbation theory in r²SCAN+rVV10 by our DFT code, on a shifted 2×2×2 mesh, with the ions' part from the harmonic modes at Γ. One soft mode can dominate that part in a cell.", "known_error": "These weren't themselves checked against measurements. In 356 oxide cells both constants were a median 2% above those of a method in VASP, whose static constant erred by about 25% against measured oxides. That one was 1.6 to 1.8 times too high for five of nine films with much La or Zr, and only 0.4 to 0.6 of the four highest measured constants, those of Nb₂O₅, SrTa₂O₆, LaLuO₃ and a bismuth borate.", "electronic_dielectric_constant": 2.91, "static_dielectric_constant": 7.95, "mean_born_charges_e": {"Ge": 3.29, "Li": 1.1, "O": -1.71}}, "run_times": ["r²SCAN+rVV10 relaxation, perturbation theory with a field and Allen–Feldman sums in our DFT code (102 atoms): 480 s on 16 vCPUs (AMD EPYC)."]}